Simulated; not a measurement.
{"formula": "NdBiO4", "space_group": "P2/c", "property": "effective masses", "method": {"name": "r²SCAN without spin–orbit coupling or phonons, as the bare bands' conductivity masses, averaged over each edge's carriers at 300 K", "program": "Our DFT code and BoltzTraP2 26.3.1"}, "notes": ["A carrier's mass is the harmonic mean over directions.", "The distance to the next band is the least at one k-point, among the states within 0.1 eV of the edge.", "Spin–orbit coupling on its heavy atoms can change the masses markedly.", "Real 4f levels, which are left out, can lie within the gap, and then take the place of a band edge.", "Coordinates of k are in the reciprocal axes of the conventional cell.", "The remaining notes are on the crystal's structure and ground state.", "Nd is calculated as trivalent, with its 4f electrons held in the core, so their moment and levels are left out. Its PAW file is pslibrary's, regenerated with an added f projector that was set by agreement with VASP.", "The gap in r²SCAN is typically 20 to 30% too narrow, by our tests.", "The ground state's values with spin–orbit coupling are our DFT code's without it, plus the changes that VASP finds in r²SCAN, since our DFT code can't add it with our PAW files that hold 4f electrons in the core."], "caution": "Some of these results are doubtful; see the notes after them.", "values": {"electron_mass_mₑ": 0.45, "electron_masses_by_direction_mₑ": {"at 12° from a": 0.36, "at 12° from the normal to the ab plane": 0.5, "along b": 0.53}, "electron_density_of_states_mass_mₑ": 0.43, "effective_density_of_conduction_states_at_300_K_per_cm3": 7.2e+18, "conduction_bottom_at": "Γ", "distance_to_the_next_conduction_band_eV": 1.58, "hole_mass_mₑ": 3.6, "hole_masses_by_direction_mₑ": {"at 19° from [10−1]": 1.9, "at 22° from [101]": 4.8, "along b": 9.7}, "hole_density_of_states_mass_mₑ": 4.1, "effective_density_of_valence_states_at_300_K_per_cm3": 2.1e+20, "valence_top_at": "zone-boundary point k = (0, 0.5, 0)", "distance_to_the_next_valence_band_eV": 0.18}, "structure": {"cell": {"a": 5.391, "b": 5.678, "c": 5.611, "beta": 95.4}, "sites": [["Nd", "2e", 0, 0.2315, 0.25], ["Bi", "2f", 0.5, 0.7012, 0.25], ["O", "4g", 0.2489, 0.0713, 0.5868], ["O", "4g", 0.262, 0.4477, 0.9829]], "relaxed_in": "r²SCAN", "starting_structure": "a calculated one from the Open Quantum Materials Database"}, "ground_state": {"method": "r²SCAN", "program": "our DFT code", "energy_above_hull_meV_per_atom": 6, "magnetic_order_without_4f_moments": "none"}, "notes_on_the_results": {"notes": ["The gap of these bands, 1.21 eV, is well under HSE06's with spin–orbit coupling, 2.19, so their edges may be other states than the real ones, or have other shapes.", "The remaining notes are on the crystal's structure and ground state.", "The crystal lies 6 meV per atom above another structure of this formula, one built by analogy with a form of PrBiO₄, in space group P2_1/c."], "on_the_method": {"known_error": "We have no test on bands as narrow as its holes', whose masses depend strongly on the functional, and whose real carriers often hop as small polarons."}}, "run_times": {"this_property": ["Our DFT code, r²SCAN single point with band energies, 5 runs (12 atoms, 54 k-points): from 7 s (bands at 102 k-points) to 19 s (bands at 320 k-points) on 16 vCPUs (Intel Xeon), summing to 63 s.", "BoltzTraP2, band interpolation and Boltzmann transport (12 atoms, 5 bands, 544 irreducible k-points): 9 s on 4 vCPUs (AMD EPYC).", "Together these used 17 vCPU-minutes."]}}